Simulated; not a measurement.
{"formula": "Cs3YAc2O6", "space_group": "C2/m", "property": "refractive index and optical absorption", "method": {"name": "r²SCAN by independent particles, moved to HSE06's gap, without excitons, local fields, phonons or spin–orbit coupling", "program": "dft", "known_error": "In our tests on 54 crystals with direct gaps over 1.2 eV, it missed the refractive index measured below the gap by 3% on average, while Abbe numbers were about a quarter too high, and absorption near the edge was often only half the measured."}, "notes": ["The onsets share the error of HSE06's gap. In our tests on 150 semiconductors to which it gave 1 to 4 eV, HSE06 missed the measured gap by 0.3 eV on average, and was up to about 1 eV too narrow in ionic ones.", "Coordinates of k are in the reciprocal axes of the conventional cell.", "The remaining notes are on the crystal's structure and ground state.", "The gap in r²SCAN is typically 20 to 30% too narrow, by our tests.", "With spin–orbit coupling a gap in r²SCAN is usually too narrow, so it needn't be nearer the real one than the gap without."], "caution": "Some of these results are doubtful; see the notes after them.", "values": {"refractive_index_at_long_wavelengths": 1.89, "electronic_permittivity": 3.59, "refractive_index_at_589_nm": 1.93, "refractive_index_at_589_nm_by_polarisation": {"perpendicular to the ab plane": 1.9, "along a": 1.94, "along b": 1.95}, "birefringence_at_long_wavelengths": 0.043, "birefringence_at_589_nm": 0.046, "abbe_number": 36, "onset_of_direct_absorption_at_1_per_μm_eV": 4.07, "onset_above_band_gap_eV": 0.24, "onset_of_direct_absorption_at_10_per_μm_eV": 5.77, "direct_absorption_at_589_nm_per_μm": 0, "efficiency_of_an_ideal_solar_cell_0.5_μm_thick_by_direct_absorption_percent": 0.0}, "structure": {"cell": {"a": 6.534, "b": 11.312, "c": 7.246, "beta": 107.39}, "sites": [["Cs", "2a", 0, 0, 0], ["Cs", "4g", 0, 0.3362, 0], ["Y", "2d", 0, 0.5, 0.5], ["Ac", "4h", 0, 0.1669, 0.5], ["O", "4i", 0.2467, 0, 0.6725], ["O", "8j", 0.2121, 0.3448, 0.6707]], "relaxed_in": "r²SCAN", "starting_structure": "a calculated one from the Alexandria database"}, "ground_state": {"method": "r²SCAN", "program": "dft", "energy_above_hull_meV_per_atom": 15, "magnetic_order": "none"}, "notes_on_the_results": {"notes": ["Every transition is moved up by 0.92 eV, which makes the least direct gap 3.84 eV, as in HSE06. The band gap in HSE06 is 3.82 eV, and without phonons nothing is absorbed between the two.", "The transition across r²SCAN's least direct gap, at the zone-boundary point k = (0, 1, 0), is forbidden or nearly so: its Kane energy 2|p|²/m is under 0.01 eV. The first transition at that point whose mean Kane energy is 1 eV or more lies 2.84 eV higher.", "Some polarisation reaches 1 per μm at 3.98 eV, and at 4.13 eV all of them do, a spread of 0.15 eV. The first polarisation lies along b and the last nearly perpendicular to the ab plane, 90° apart.", "Up to 11 eV, the mean ε₂, smoothed by 0.1 eV, has a peak of 5.0 at 8.3 eV.", "Spin–orbit coupling, which is left out, narrows the least direct gap by 0.23 eV, and may move the onsets by as much."]}, "run_times": {"this_property": ["HSE06 single point with band energies (12 atoms, 36 k-points, bands at 4 k-points): 19 s on 16 vCPUs (Intel Xeon).", "r²SCAN single point with independent-particle optics, 2 runs (12 atoms, 81 k-points): 30 s (1 k-point for the optics, 52 empty bands) and 9.4 min (78 empty bands, k·p interpolation between the k-points) on 4 vCPUs (Intel Xeon).", "Together these used 45 vCPU-minutes."]}}